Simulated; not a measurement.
{"formula": "RuS2", "space_group": "Pa-3", "property": "the band gap as a Kohn–Sham gap plus an explicit derivative discontinuity", "method": {"name": "the GLLB-SC potential, starting from the crystal as relaxed in r²SCAN", "program": "GPAW 26.7.0", "run_in": "GLLB-SC", "in_general": "Kuisma and colleagues' potential (2010) models exact exchange, and jumps when an electron is added. It runs self-consistently on the ground state's structure, in any antiferromagnetic order, without spin–orbit coupling. Against measured gaps (Tran and Blaha's list, 2017), at measured cells, ours err by 0.35 eV without bias for 29 common s–p semiconductors. They average 0.8 eV too high for 19 wide-gap insulators, and 0.9 too low for four copper(I) compounds. GPAW gives the levels and the discontinuity, and our own scripts find the band edges. Any check in JDFTx uses pseudopotentials from an atomic solver of our own, since it can't read GPAW's files."}, "values": {"band_gap_in_GLLB-SC_in_eV": 1.77, "excess_of_the_least_direct_gap_over_the_band_gap_in_GLLB-SC_in_eV": 0.39}, "structure": {"cell": {"a": 5.632}, "sites": [["Ru", "4a", 0, 0, 0], ["S", "8c", 0.3878, 0.3878, 0.3878]], "relaxed_in": "r²SCAN", "starting_structure": "a measured one from the Crystallography Open Database"}, "notes_on_the_results": {"notes": ["Band gap in GLLB-SC, by GPAW, on the structure that r²SCAN gave: 1.77 eV, indirect, from a point near k = (0.44, 0, 0) to Γ. The least direct gap is 2.15 eV, at Γ. Here k is in the reciprocal axes of the conventional cell.", "The Kohn–Sham levels lie 1.22 eV apart, and the derivative discontinuity raises the empty ones by 0.54 eV.", "Band gap in r²SCAN itself, by our DFT code in the ground state: 0.87 eV, indirect, from a point near k = (0.45, 0, 0) to Γ."]}, "run_times": {"this_calculation": ["GPAW, GLLB-SC ground state and band-edge search (12 atoms, 5×5×5 k-mesh): 1.9 min on 16 vCPUs (AMD EPYC)."]}}